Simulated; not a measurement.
{"formula": "Au2TiGa", "space_group": "Fm-3m", "property": "relaxed structure and formation energy", "method": {"name": "r²SCAN", "program": "our DFT code", "known_error": "On alloys and other crystals with few anions or none in our tests, it missed measured formation enthalpies by 0.05 eV per atom and volumes by 1.5% on average. Its competing phases and elements may have used any of our builds. Put on one zero, their energies agreed within 0.13 meV per atom in nine of ten, but about one magnetic run in fifty ended in another state."}, "notes": ["A learned potential took the relaxation's first steps, and DFT finished it. No distortion of lower symmetry was looked for, except any that an order of spins or orbitals brings, so the crystal may be unstable against one.", "The values with spin–orbit coupling rest on a further run, with no atom moved. All the others leave it out. In our tests on six compounds, our DFT code and VASP differed by 0.01 eV per atom on average in the coupling's effect on the formation energy.", "The hull is built from a list of measured and predicted phases of these elements, in the same method. Most of those were relaxed by a learned potential and then loosely by DFT, which in a few left the potential's cell as it was.", "In our tests the cohesive energies of 22 transition metals missed by 0.4 eV per atom on average, and a compound carries its elements' errors in proportion.", "The states at the Fermi level are averaged over about 0.1 eV.", "The formation energy is relative to fcc Au, ω-Ti (lower in r²SCAN than its usual form) and α-Ga.", "Our list of phases has no other structure of this formula, so none was compared."], "caution": "Some of these results are doubtful; see the notes after them.", "structure": {"cell": {"a": 6.424}, "sites": [["Au", "8c", 0.25, 0.25, 0.25], ["Ti", "4a", 0, 0, 0], ["Ga", "4b", 0.5, 0.5, 0.5]], "relaxed_in": "r²SCAN", "before_relaxation": {"source": "a calculated one from the Alexandria database", "space_group": "Fm-3m", "cell": {"a": 6.486}, "sites": [["Au", "8c", 0.25, 0.25, 0.25], ["Ti", "4a", 0, 0, 0], ["Ga", "4b", 0.5, 0.5, 0.5]]}}, "values": {"formation_energy_eV_per_atom": -0.323, "energy_above_hull_meV_per_atom": 100, "cohesive_energy_eV_per_atom": 3.92, "band_gap_eV": 0.0, "states_at_fermi_level_per_eV_per_atom": 0.43, "unenhanced_sommerfeld_coefficient_mJ_per_K2_per_mol_of_atoms": 1.02, "density_g_per_cm3": 12.82, "volume_Å3_per_atom": 16.57, "magnetic_order": "none", "formation_energy_with_spin_orbit_eV_per_atom": -0.345, "band_gap_with_spin_orbit_eV": 0.0, "states_at_fermi_level_with_spin_orbit_per_eV_per_atom": 0.43, "dimensions_of_bonding": 3, "is_polar": false, "nearest_neighbours_Å": {"Au–Ga": 2.78, "Au–Ti": 2.78}, "neighbours": {"Au": "4 Ti at 2.78 Å, 4 Ga at 2.78 Å and 6 Au at 3.21 Å", "Ti": "8 Au at 2.78 Å and 6 Ga at 3.21 Å", "Ga": "8 Au at 2.78 Å and 6 Ti at 3.21 Å"}, "lowest_mixture_of_other_formulas": [{"formula": "TiAu2", "space_group": "Cmcm", "share_of_atoms": 0.5, "formation_energy_eV_per_atom": -0.489, "structure_is_from": "our own calculations"}, {"formula": "AuGa2", "space_group": "Fm-3m", "share_of_atoms": 0.25, "formation_energy_eV_per_atom": -0.225, "structure_is_from": "the Materials Project"}, {"formula": "TiAuGa", "space_group": "P6_3mc", "share_of_atoms": 0.25, "formation_energy_eV_per_atom": -0.489, "structure_is_from": "our own calculations"}], "energy_above_that_mixture_meV_per_atom": 100}, "notes_on_the_results": {"notes": ["In a separate calculation of its elastic constants at 0 K, a strain lowered the structure's energy, so it came out mechanically unstable. These values are for it undistorted.", "The relaxed crystal is itself among the listed phases, one built by analogy.", "No lower state came from starting with parallel or opposed spins. The first, coarse run had moments, which died in the relaxation."]}, "run_times": {"relaxation_and_ground_state": ["The learned potential PET-MAD, first guess at the structure, which DFT may not use (4 atoms): 8 s on 4 vCPUs (AMD EPYC).", "Our DFT code, r²SCAN single point, 7 runs: from 5 s (4 atoms, 5×5×5 k-mesh, spin-polarised) to 21 s (8 atoms, 256 k-points, spin-polarised, light settings) on 4 vCPUs (Intel Xeon), summing to 74 s.", "Our DFT code, r²SCAN relaxation, 3 runs (4 atoms, 5 steps): from 12 s (8×8×8 k-mesh, spin-polarised) to 22 s (15×15×15 k-mesh) on 4 vCPUs (Intel Xeon), summing to 46 s.", "Our DFT code, r²SCAN single point with band energies (4 atoms, 9×9×9 k-mesh, bands at 132 k-points): 8 s on 4 vCPUs (Intel Xeon).", "Our DFT code, r²SCAN single point with density of states (4 atoms, 13×13×13 k-mesh): 11 s on 4 vCPUs (Intel Xeon).", "Our DFT code, r²SCAN+SOC single point with density of states (4 atoms, 13×13×13 k-mesh): 8 s on 16 vCPUs (AMD EPYC).", "Together these used 12 vCPU-minutes."]}}